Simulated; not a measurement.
{"formula": "KIr(HF2)F4", "space_group": "P1", "property": "magnetic ordering temperature, exchange couplings and magnons", "method": {"name": "r²SCAN fit to collinear orders' energies, with a classical Monte Carlo", "program": "The DFT code and UppASD 6.0.2", "known_error": "On insulators in our tests, it came within a quarter of the measured ordering temperature for 8 of 17, and was mostly too high."}, "notes": ["These values belong to the calculated collinear order, which may well not be the real one, and another order would have others.", "The couplings are from the energies of collinear orders, with the relaxed crystal held. 20 runs were made, in cells of up to 36 atoms. The k-meshes have 45 to 96 points.", "The model leaves out anisotropy, which can hold a collinear order against a small gain.", "The Curie–Weiss temperature is much rougher than an ordering temperature, and can have the wrong sign where couplings compete.", "A coupling's neighbours are the number of such pairs that an atom of its first site has, on average.", "With the same couplings, quantum spins S would have mean-field and Curie–Weiss temperatures (S + 1)/S times as large as these classical ones.", "The values leave out spin–orbit coupling.", "The remaining notes are on the crystal's structure and ground state.", "With spin–orbit coupling a gap in r²SCAN is usually too narrow, so it needn't be nearer the real one than the gap without.", "The magnetic orders were compared without spin–orbit coupling, which is strong on Ir, and can change which is lowest.", "r²SCAN can choose the wrong magnetic order, or give one to a crystal that really has none."], "caution": "Some of these results are doubtful; see the notes after them.", "structure": {"cell": {"a": 5.006, "b": 5.476, "c": 5.393, "alpha": 91.67, "beta": 95.72, "gamma": 118.59}, "sites": [["K", "1a", 0, 0, 0], ["Ir", "1a", 0.8174, 0.3827, 0.5447], ["H", "1a", 0.3195, 0.8748, 0.5397], ["F", "1a", 0.1442, 0.711, 0.3981], ["F", "1a", 0.4952, 0.0538, 0.6903], ["F", "1a", 0.5778, 0.2533, 0.2212], ["F", "1a", 0.6341, 0.6053, 0.627], ["F", "1a", 1.0064, 0.1591, 0.4742], ["F", "1a", 1.062, 0.5101, 0.8673]], "relaxed_in": "r²SCAN", "starting_structure": "a calculated one from the Alexandria database"}, "values": {"curie_temperature_K": null, "mean_field_temperature_K": null, "curie_weiss_temperature_K": 0.23, "model_keeps_the_order": false, "magnon_bandwidth_meV": null, "mean_spins_with_what_they_induce_μB": {"Ir": 1.0}, "chief_couplings": [{"pair": "Ir–Ir", "distance_Å": 5.01, "neighbours": 2, "J_meV": 0.04}, {"pair": "Ir–Ir", "distance_Å": 5.37, "neighbours": 2, "J_meV": -0.01}, {"pair": "Ir–Ir", "distance_Å": 5.39, "neighbours": 2, "J_meV": 0.02}, {"pair": "Ir–Ir", "distance_Å": 5.48, "neighbours": 2, "J_meV": -0.01}, {"pair": "Ir–Ir", "distance_Å": 6.98, "neighbours": 2, "J_meV": 0.0}, {"pair": "Ir–Ir", "distance_Å": 7.13, "neighbours": 2, "J_meV": 0.0}, {"pair": "Ir–Ir", "distance_Å": 7.57, "neighbours": 2, "J_meV": 0.0}]}, "ground_state": {"method": "r²SCAN", "program": "dft", "energy_above_hull_meV_per_atom": 27, "magnetic_order": "ferromagnetic", "kind_of_order_is_decided_in_this_method": false}, "notes_on_the_results": {"notes": ["They are fitted to E = −Σ J e·e over pairs of unit vectors, so a positive J favours parallel spins. There are 7 couplings, out to 7.6 Å, which take in those of longer bonds. The fit misses the energies by 0.00 meV per spin, where those energies span 0.15 meV per spin. One of the orders lies 0.05 meV per spin below the calculated order.", "All of one atom's couplings add up to: Ir +0.06 meV.", "Cooled in UppASD, the model ends in another collinear order, 0.05 meV per spin below this order. That gain is 63.2% of the cooled state's energy. In that state the Ir–Ir pairs at 5.37 Å that are parallel in this order have a mean cosine of −1.00, and the Ir–Ir pairs at 5.48 Å that are parallel in this order have a mean cosine of −1.00.", "In a classical Monte Carlo (UppASD) the cooled state orders at 0.46 K, against 0.63 K in mean field. Since that state isn't the collinear order that was calculated, neither of its temperatures is given as a value.", "The remaining notes are on the crystal's structure and ground state.", "The crystal's relaxation moved far from the starting structure.", "The magnetic order is undecided, since the lowest states are too close to rank with confidence.", "The gap depends on the order: in r²SCAN and on the same k-points, another state, with opposed spins and no net moment, has a gap that is 0.08 eV wider.", "Without a U, the gap in r²SCAN of a compound with moments on an open d shell can be several times too narrow."]}, "run_times": {"this_property": ["r²SCAN single point, 20 runs (spin-polarised): from 15 s (18 atoms, 72 k-points) to 69 s (36 atoms, 48 k-points) on 16 vCPUs (Intel Xeon), summing to 10 min.", "UppASD, classical Heisenberg Monte Carlo temperature scan with the model's ground state (1 spin and 7 couplings per cell, supercells of some thousands of spins): 27 s on 16 vCPUs (AMD EPYC).", "Together these used 2.8 vCPU-hours."]}}